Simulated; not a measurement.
{"formula": "MgV2O6", "space_group": "C2/m", "property": "band gap under pressure", "method": {"name": "r²SCAN, from cells of slightly less and more volume with the shape and atoms relaxed, at 0 K", "program": "dft", "known_error": "In our tests of r²SCAN on nine mostly stiff crystals without moments, the gap's dE/d ln V was on average 1.0 eV from the measured one and its dE/dP 7 meV per GPa, though a soft crystal's error per GPa can be many times that."}, "notes": ["The remaining notes are on the crystal's structure and ground state.", "A crystal with this formula and space group has been made, but this one began from another, predicted structure, and needn't have the same arrangement of atoms.", "In our tests on thirteen oxides of pentavalent V, the gap in r²SCAN was from 13% narrower than the measured one to 30% wider, and more often wider."], "caution": "The crystal's structure or ground state is in some doubt; see the notes after the results.", "structure": {"cell": {"a": 9.733, "b": 3.46, "c": 6.996, "beta": 98.61}, "sites": [["Mg", "2a", 0, 0, 0], ["V", "4i", 0.2523, 0, 0.6903], ["O", "4i", 0.1035, 0, 0.7694], ["O", "4i", 0.2217, 0, 0.392], ["O", "4i", 0.3791, 0, 0.8815]], "relaxed_in": "r²SCAN", "starting_structure": "a calculated one from the Alexandria database"}, "values": {"gap_slope_with_pressure_meV_per_GPa": null, "gap_slope_with_log_volume_eV": null, "least_direct_gap_slope_with_log_volume_eV": null, "hydrostatic_bulk_modulus_GPa": null}, "ground_state": {"method": "r²SCAN", "program": "dft", "energy_above_hull_meV_per_atom": 19, "band_gap_eV": 2.97, "magnetic_order": "none"}, "notes_on_the_results": {"notes": ["Under pressure the structure rearranges, with atoms moving by up to 0.14 Å, so the numbers that follow may be far off, and don't count as results. With 2% less and more volume (steps of 0.02 in ln V), and the shape and atoms relaxed, the pressure changes by +0.38 and −0.63 GPa, which is a bulk modulus of 25.1 GPa. Each 1% of volume changes a by 0.76%, b by −0.43% and c by 0.44%, and the angles too. The r²SCAN gap changes by +84 meV when squeezed and by −80 meV when stretched, so dE/d ln V is −4.10 eV and dE/dP is 163.1 meV per GPa. The least direct gap changes by −24 meV when squeezed and by −32 meV when stretched. Those make no single slope. The squeezed side alone gives a dE/d ln V of 1.18 eV and the stretched side −1.59, and neither counts as a result.", "The remaining notes are on the crystal's structure and ground state.", "The crystal lies 19 meV per atom above another structure of this formula, one built by analogy with a form of NiV₂O₆, in space group C2/c.", "Another structure of this formula, a measured one (COD 1522587) in space group C2/m too but 13% smaller in volume, lies 6 meV per atom below the crystal."]}, "run_times": {"this_property": ["r²SCAN relaxation in a fixed cell, 9 runs (9 atoms, 384 k-points): from 9 s (2 steps) to 18 s (5 steps) on 16 vCPUs (AMD EPYC), summing to 2.1 min.", "r²SCAN single point with band energies, 3 runs (9 atoms): from 10 s (80 k-points, bands at 78 k-points) to 11 s (108 k-points, bands at 86 k-points) on 4 vCPUs (AMD EPYC), summing to 31 s.", "Together these used 36 vCPU-minutes."]}}